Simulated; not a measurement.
{"formula": "K3(CO3)F", "space_group": "R-3c", "property": "point defect", "of": {"defect": "Ho on K's site"}, "method": {"name": "HSE06 supercell at one k-point, with the atoms held where r²SCAN left them after a search in PBEsol, and corrected for its size, with the 4f electrons of Ho held in the core, as many as Ho³⁺ has", "program": "VASP 6.6.1, with our DFT code for the band gap and the permittivities, and pydefect 0.10.1 for the correction", "known_error": "This sort of defect wasn't checked systematically, but donors' levels deeper than 0.1 eV were 0.3 eV from measured ones on average, and anion vacancies' 0.5 eV; any level at which the 4f shell of Ho gains or loses an electron is missing, and so is any charge that needs one."}, "notes": ["Charges from +2 to 0 were calculated, in a supercell of 64 atoms whose images lie 10.1 Å apart. There, at one mean-value k-point, away from Γ, VASP relaxed eleven defect structures with PBEsol, and then, with r²SCAN, the best at each charge that the defect held. A relaxation stops, often at its first step in the second functional, once it is predicted to gain under 4 meV more in the first or 8 meV in the second, and that gain is counted. One that runs out of steps may have up to 50 meV left. The size correction (after Kumagai and Oba) uses a static permittivity of 6.0 to 6.6 by axis.", "Only the nearest neighbours are listed, so longer bonds may be left out.", "The remaining notes are on the crystal's structure and ground state.", "The gap in r²SCAN is typically 20 to 30% too narrow, by our tests."], "caution": "Some of these results are doubtful; see the notes after them.", "values": {"host_band_gap_eV": 5.87, "stable_charges": [2, 0], "further_charges_may_be_stable": true, "transition_levels": [{"charges": "+2/0", "above_valence_band_eV": 4.33, "below_conduction_band_eV": 1.54}]}, "structure": {"cell": {"a": 7.421, "c": 16.106}, "sites": [["K", "18e", 0.4305, 0, 0.25], ["C", "6a", 0, 0, 0.25], ["O", "18e", 0.8254, 0, 0.25], ["F", "6b", 0, 0, 0]], "relaxed_in": "r²SCAN", "starting_structure": "a measured one from the Crystallography Open Database"}, "ground_state": {"method": "r²SCAN", "program": "our DFT code", "energy_above_hull_meV_per_atom": 3, "magnetic_order": "none"}, "notes_on_the_results": {"notes": ["VASP then ran HSE06 on three of the defect's structures and on the perfect cell, with the atoms held. Those are the states that were stable in r²SCAN or might become so, and the hybrid hasn't tested any other charge. The valence-band top is the perfect cell's highest level, moved by r²SCAN's step from its k-point to the true top, and the gap of 5.9 eV is HSE06's by our DFT code.", "As the Fermi level rises through the gap, the defect's charge goes from +2 to 0. (+2/0) lies 4.33 eV above the valence-band top and 1.54 eV below the conduction-band bottom. It takes more than one electron at once (negative U), and there the charge +1 lies 0.19 eV higher. No negative state was found to be stable in the gap.", "Counting from the valence-band top, the study from r²SCAN's energies, in the same gap, has (+2/+1) at 2.96 eV; (+1/0) unsettled at 5.30 eV. That study's energy at a charge of +1 isn't plain r²SCAN's, whose self-interaction tends to spread a carrier. The trapped electron's energy is taken from its orbital, as calculated in the same structure without that carrier. Not all of that study's levels are settled.", "At a charge of +2, it has 2 F at 2.22 Å and 5 O at 2.23 to 2.44 Å, where K had 2 F at 2.58 Å and 5 O at 2.78 to 2.93 Å, and 2 O atoms have moved 0.7 Å towards the defect's site. At a charge of 0, it has 4 O at 2.02 to 2.39 Å and 2 F at 2.33 to 2.47 Å, where K had 2 F at 2.58 Å and 5 O at 2.78 to 2.93 Å (of which 1 O is now 4.03 Å away), and lies 0.9 Å off the site, and one K atom has moved 0.9 Å towards the defect's site.", "With self-interaction taken out, the study in r²SCAN traps an electron 2.91 eV from the conduction-band bottom, at a charge of +1. Methods can differ by half an eV or more on such a carrier, even on one structure.", "The 4f electrons of Ho are held in the core, so any band edge, level or trapping that they would bring is left out. No run was made at a negative charge, since the search stops where PBEsol shows no level of the defect's own for more electrons, so such a state isn't ruled out.", "HSE06 often makes so wide a gap too narrow, by a few tenths of an eV or, in the widest, by over 2 eV, so levels may lie further from one edge or both than is given, and one just inside the true gap may be missed."]}, "run_times": {"this_property": ["Our DFT code, r²SCAN single point (16 atoms, 50 k-points): 9 s on 4 vCPUs (AMD EPYC).", "Our DFT code, HSE06 single point (16 atoms, 3×3×3 k-mesh): 16 s on 16 vCPUs (AMD EPYC).", "Our DFT code, r²SCAN single point with band energies (16 atoms, 80 k-points, bands at 4 k-points): 12 s on 4 vCPUs (AMD EPYC).", "Our DFT code, r²SCAN DFPT Γ-point phonons, permittivity and Born charges with their ground state (16 atoms, 50 k-points, further k-points of its own for the field's response): 29 s on 16 vCPUs (AMD EPYC).", "pydefect, finite-size charge corrections, 14 runs: 2 to 9 s each on 4 vCPUs, summing to 38 s.", "Its runs, timed or not, include those on the perfect crystal, and the semilocal search for the defect's structures."]}}